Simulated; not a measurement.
{"material": "Fddd TiGe₂(111) on P2₁/m ZrTe₃(001)", "family": "joints between two conductors", "design": {"substrate": "ZrTe3", "film": "TiGe2", "fit": 1}, "method": "One abrupt interface between two stoichiometric slabs in vacuum, at 0 K, with the film strained to the substrate. Indices are on the axes of each space group's standard setting. Each crystal was relaxed beforehand in r²SCAN+rVV10 in VASP. The learned potential PET-MAD ranked its faces and endings, and with D3 chose the arrangement, and but for magnetic metals and some other magnets set the film's thinning and inner displacements and each slab's far face, which DFT holds as they are. r²SCAN+rVV10 in our DFT code (PAW, 480 eV, dipole correction) relaxed up to 6 Å on each side of the interface, and the same atoms of each slab alone, for up to three pairs of endings. The values are those of the pair with the highest work of separation less the cost of its two cuts, which is the potential's less what the bare slabs gain in DFT.", "check_against_measurements": {"summary": "The works were compared with published values for 30 pairs. The 6 pairs of solid elements, whose values rest on estimated surface energies, were 0.27 J/m² off (root mean square), but the 24 of a metal on a carbide, nitride or boride, mostly measured as liquid drops and then raised by 28% (the median by which the solid metals' calculated surface energies exceed their liquids' measured surface tensions), were 1.3 J/m² too high on average, and their differences hardly beat predicting none (1.15 against 1.26 J/m²). The work functions of 41 faces, nearly all of elements, were 0.31 eV off, and 0.11 eV too low on average. Works between other compounds, and the distance, are unchecked. About a fifth of the library was added after this comparison: most of its magnets, ordered alloys and semimetals, every crystal of over 24 atoms, and those with Pr, Nd or a noble gas.", "properties": {"work of separation": {"bar": "missed, with an error in a change of 1.18 J/m², against a bar of 0.45 and 1.44 for predicting no change", "least_change_taken_as_resolved": "1.45 J/m²"}, "contact potential": {"bar": "missed, with an error in a change of 0.41 eV, against a bar of 0.30 and 0.82 for predicting no change", "least_change_taken_as_resolved": "0.45 eV"}}}, "warnings": ["Nothing tests how far the two crystals would react in time, or whether this interface could be grown. Other faces, endings or oxygen contents can give very different values."], "substrate": {"formula": "ZrTe3", "space_group": "P2_1/m", "lattice_lengths_A": [5.916, 3.972, 10.22], "face": "(001)", "cells_in_the_ending": 1, "outer_planes_before_relaxing": "Te₂, Zr at 1.7 Å, Te at 2.9 Å", "on_the_relaxed_bare_face": "each element's outermost atom lies at a depth of 0.0 Å for Te and 1.8 Å for Zr", "bare_work_function_eV": 4.87}, "film": {"formula": "TiGe2", "space_group": "Fddd", "lattice_lengths_A": [5.016, 8.589, 8.74], "face": "(111)", "cells_in_the_ending": 1, "outer_planes_before_relaxing": "Ge, Ge at 1.0 Å, Ti at 1.3 Å, Ti at 2.3 Å", "on_the_relaxed_bare_face": "each element's outermost atom lies at a depth of 0.0 Å for Ge and 1.1 Å for Ti", "note": "The lattice lengths are the unstrained crystal's, and the bare levels the strained film's.", "bare_work_function_eV": 4.45}, "fit": "2 cells of TiGe₂(111) on 2 of ZrTe₃(001), with [01-1] along [100], in 47.0 Å² and 68 atoms; the film is strained by +0.4% and −3.5% in the plane and +1.5% along its normal", "values": {"work_of_separation_J_per_m2": 0.58, "shortest_distance_across_A": 2.85, "contact_potential_eV": -0.41}, "standard_errors": {}, "definitions": {"work_of_separation_J_per_m2": "The energy to part the interface into two relaxed slabs, with the film still strained.", "shortest_distance_across_A": "The shortest distance between an atom of the substrate and one of the film.", "contact_potential_eV": "The film's work function less the substrate's, on the bare faces that join."}, "search": ["the learned potential PET-MAD, with D3's dispersion, relaxed 32 placings, and has a work of separation of 0.67 J/m² for this one", "ZrTe₃ ends, before relaxing and in one cell of its face, in Te₂, Zr at 1.7 Å, Te at 2.9 Å", "TiGe₂ ends, before relaxing and in one cell of its face, in Ge, Ge at 1.0 Å, Ti at 1.3 Å, Ti at 2.3 Å"], "other_endings": [], "bonding": "shortest distance across 2.85 Å (Ge–Te, the film's atom first); contacts within 1.17 times their covalent radii and 0.7 Å of both atoms' shortest: Ge–Te 4.3 per nm² at 2.85–2.86 Å", "structure": {"cell_A": [[0.0, 5.916, 0.0], [-7.943, 0.0, 0.0], [0.0, 0.0, 44.8]], "symbols": "Te Te Zr Te Te Zr Te Te Te Te Zr Te Te Zr Te Te Te Te Zr Te Te Zr Te Te Te Te Zr Te Te Zr Te Te Ge Ge Ti Ti Ge Ge Ge Ge Ti Ti Ge Ge Ge Ge Ti Ti Ge Ge Ge Ge Ti Ti Ge Ge Ge Ge Ti Ti Ge Ge Ge Ge Ti Ti Ge Ge", "substrate_atoms": 32, "positions_from_the_learned_potential_A": [[-2.98, 1.0, 7.15], [-2.98, 3.79, 7.2], [-0.99, 2.37, 8.87], [-0.99, 5.34, 10.01], [-2.98, 2.37, 11.07], [-2.98, 5.33, 12.21], [-0.99, 3.91, 13.87], [-0.99, 0.79, 13.95], [-2.98, 2.37, 17.25], [-2.98, 5.16, 17.32], [-0.99, 3.75, 18.99], [-0.99, 0.79, 20.15], [-2.98, 3.75, 21.18], [-2.97, 0.79, 22.35], [-0.98, 5.18, 23.9], [-0.99, 2.2, 24.08], [-6.95, 1.0, 7.15], [-6.95, 3.79, 7.2], [-4.96, 2.37, 8.87], [-4.96, 5.34, 10.01], [-6.95, 2.37, 11.07], [-6.95, 5.33, 12.21], [-4.96, 3.91, 13.87], [-4.96, 0.79, 13.95], [-6.95, 2.37, 17.25], [-6.95, 5.16, 17.32], [-4.96, 3.75, 18.99], [-4.96, 0.79, 20.15], [-6.95, 3.75, 21.18], [-6.94, 0.8, 22.34], [-4.96, 5.31, 24.07], [-4.95, 2.32, 23.9], [-3.88, 4.97, 37.65], [-3.73, 2.45, 37.04], [-6.03, 3.57, 36.54], [-5.32, 0.67, 35.7], [-3.73, 4.58, 35.18], [-6.92, 4.68, 34.39], [-5.36, 2.63, 33.99], [-4.54, 5.64, 32.99], [-2.93, 3.65, 32.68], [-6.08, 3.68, 31.73], [-4.44, 1.73, 31.4], [-3.62, 4.71, 30.37], [-6.03, 5.57, 29.94], [-5.27, 2.76, 29.25], [-7.64, 3.71, 28.6], [-2.98, 3.76, 27.86], [-5.22, 4.98, 27.1], [-5.18, 2.41, 26.76], [-7.85, 2.01, 37.65], [-7.7, 5.41, 37.04], [-2.06, 0.62, 36.54], [-1.35, 3.63, 35.7], [-7.7, 1.62, 35.18], [-2.95, 1.72, 34.39], [-1.39, 5.59, 33.99], [-0.57, 2.68, 32.99], [-6.9, 0.7, 32.68], [-2.11, 0.72, 31.73], [-0.47, 4.69, 31.4], [-7.59, 1.76, 30.37], [-2.06, 2.61, 29.94], [-1.3, 5.72, 29.25], [-3.66, 0.76, 28.6], [-6.96, 0.8, 27.87], [-1.25, 2.01, 27.1], [-1.2, 5.36, 26.77]], "relaxed_positions_A": [[-2.98, 1.0, 7.15], [-2.98, 3.79, 7.2], [-0.99, 2.37, 8.87], [-0.99, 5.34, 10.01], [-2.98, 2.37, 11.07], [-2.98, 5.33, 12.21], [-0.99, 3.91, 13.87], [-0.99, 0.79, 13.95], [-2.98, 2.37, 17.25], [-2.98, 5.16, 17.32], [-0.99, 3.75, 18.99], [-0.98, 0.79, 20.12], [-2.98, 3.75, 21.17], [-2.95, 0.79, 22.32], [-0.96, 5.18, 23.89], [-0.98, 2.18, 24.04], [-6.95, 1.0, 7.15], [-6.95, 3.79, 7.2], [-4.96, 2.37, 8.87], [-4.96, 5.34, 10.01], [-6.95, 2.37, 11.07], [-6.95, 5.33, 12.21], [-4.96, 3.91, 13.87], [-4.96, 0.79, 13.95], [-6.95, 2.37, 17.25], [-6.95, 5.16, 17.32], [-4.96, 3.75, 18.99], [-4.95, 0.8, 20.13], [-6.95, 3.75, 21.17], [-6.93, 0.8, 22.33], [-4.95, 5.32, 24.05], [-4.94, 2.32, 23.88], [-3.86, 4.98, 37.7], [-3.72, 2.46, 37.09], [-6.02, 3.58, 36.59], [-5.31, 0.68, 35.75], [-3.72, 4.59, 35.23], [-6.91, 4.69, 34.44], [-5.34, 2.64, 34.04], [-4.53, 5.64, 33.03], [-2.92, 3.66, 32.72], [-6.09, 3.69, 31.77], [-4.46, 1.74, 31.41], [-3.67, 4.71, 30.42], [-6.05, 5.61, 30.0], [-5.31, 2.78, 29.24], [-7.66, 3.73, 28.68], [-3.0, 3.74, 27.88], [-5.28, 4.9, 27.25], [-5.17, 2.36, 26.73], [-7.84, 2.02, 37.7], [-7.69, 5.41, 37.09], [-2.05, 0.62, 36.59], [-1.34, 3.64, 35.75], [-7.69, 1.63, 35.23], [-2.93, 1.73, 34.44], [-1.37, 5.59, 34.04], [-0.56, 2.69, 33.03], [-6.89, 0.7, 32.72], [-2.12, 0.74, 31.77], [-0.49, 4.7, 31.41], [-7.64, 1.75, 30.42], [-2.07, 2.65, 30.0], [-1.34, 5.74, 29.24], [-3.69, 0.77, 28.68], [-6.97, 0.79, 27.89], [-1.3, 1.95, 27.22], [-1.19, 5.32, 26.73]], "largest_force_eV_per_A": 0.053}, "run_times": ["structure search with the learned potential PET-MAD and D3 (68 atoms): 97 s on 16 vCPUs (AMD EPYC).", "r²SCAN+rVV10 relaxation of a slab in our DFT code, 3 runs (32 to 68 atoms): 35 to 148 s each on 16 vCPUs (AMD EPYC, Intel Xeon).", "r²SCAN+rVV10 single point of a slab in our DFT code, 3 runs (32 to 68 atoms): 32 to 127 s each on 16 vCPUs (AMD EPYC)."]}